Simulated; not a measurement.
{"formula": "La2Ni9Sb", "space_group": "Cmmm", "property": "relaxed structure and formation energy", "method": {"name": "r²SCAN", "program": "dft", "known_error": "On magnetic metals in our tests, it missed measured formation enthalpies by 0.08 eV per atom and volumes by 2% on average. Its competing phases and elements may have used any of our builds. Put on one zero, their energies agreed within 0.13 meV per atom in nine of ten, but about one magnetic run in fifty ended in another state."}, "notes": ["A learned potential took the relaxation's first steps, and DFT finished it. No distortion of lower symmetry was looked for, except any that an order of spins or orbitals brings, so the crystal may be unstable against one.", "The values with spin–orbit coupling rest on a further run, with no atom moved and the spins started along c. All the others leave it out.", "The hull is built from a list of measured and predicted phases of these elements, in the same method. Most of those were relaxed by a learned potential and then loosely by DFT, which in a few left the potential's cell as it was.", "In our tests the cohesive energies of 22 transition metals missed by 0.4 eV per atom on average, and a compound carries its elements' errors in proportion.", "The states at the Fermi level are averaged over about 0.1 eV.", "A label such as Ni1 counts that element's sites, in the structure's order.", "The formation energy is relative to double hcp La, ferromagnetic fcc Ni and rhombohedral Sb.", "Our list of phases has no other structure of this formula, so none was compared."], "caution": "Some of these results are doubtful; see the notes after them.", "structure": {"cell": {"a": 5.05, "b": 8.715, "c": 8.091}, "sites": [["La", "4k", 0, 0, 0.2308], ["Ni", "2b", 0.5, 0, 0], ["Ni", "4e", 0.25, 0.25, 0], ["Ni", "4f", 0.25, 0.25, 0.5], ["Ni", "8n", 0, 0.3242, 0.2418], ["Sb", "2c", 0.5, 0, 0.5]], "relaxed_in": "r²SCAN", "before_relaxation": {"source": "a calculated one, made by putting other elements into a structure from the Materials Project or the Crystallography Open Database and relaxing it with the learned potential PET-OMat", "space_group": "Cmmm", "cell": {"a": 5.07, "b": 8.765, "c": 8.151}, "sites": [["La", "4k", 0, 0, 0.2328], ["Ni", "2b", 0.5, 0, 0], ["Ni", "4e", 0.25, 0.25, 0], ["Ni", "4f", 0.25, 0.25, 0.5], ["Ni", "8n", 0, 0.3245, 0.2423], ["Sb", "2c", 0.5, 0, 0.5]]}}, "values": {"formation_energy_eV_per_atom": -0.303, "energy_above_hull_meV_per_atom": 70, "cohesive_energy_eV_per_atom": 4.66, "band_gap_eV": 0.0, "states_at_fermi_level_per_eV_per_atom": 0.65, "unenhanced_sommerfeld_coefficient_mJ_per_K2_per_mol_of_atoms": 1.52, "density_g_per_cm3": 8.65, "volume_Å3_per_atom": 14.84, "magnetic_order": "ferromagnetic", "kind_of_order_is_decided_in_this_method": false, "net_moment_μB_per_formula_unit": 1.08, "formation_energy_with_spin_orbit_eV_per_atom": -0.304, "band_gap_with_spin_orbit_eV": 0.0, "states_at_fermi_level_with_spin_orbit_per_eV_per_atom": 0.65, "dimensions_of_bonding": 3, "is_polar": false, "nearest_neighbours_Å": {"Ni–Ni": 2.42, "Ni–Sb": 2.52, "La–Ni": 2.83}, "neighbours": {"La": "16 Ni at 2.83 to 3.33 Å, 2 Sb at 3.33 Å and 1 La at 3.73 Å", "Ni1": "8 Ni (4 at 2.48 and 4 at 2.52 Å) and 4 La at 3.14 Å [icosahedron]", "Ni2": "8 Ni (4 at 2.42, 2 at 2.52 and 2 at 2.53 Å) and 4 La at 3.14 Å [icosahedron]", "Ni3": "2 Sb at 2.52 Å, 6 Ni at 2.53 Å and 4 La at 3.33 Å", "Ni4": "8 Ni (5 at 2.42 to 2.53 and 3 at 2.84 to 3.06 Å), 1 Sb at 2.59 Å and 3 La (1 at 2.83 and 2 at 2.95 Å)", "Sb": "8 Ni (4 at 2.52 and 4 at 2.59 Å) and 4 La at 3.33 Å [distorted icosahedron]"}, "lowest_mixture_of_other_formulas": [{"formula": "LaNi5", "space_group": "P6/mmm", "share_of_atoms": 0.5, "formation_energy_eV_per_atom": -0.235, "structure_is_from": "the Materials Project"}, {"formula": "Ni", "share_of_atoms": 0.333}, {"formula": "LaSb", "space_group": "Fm-3m", "share_of_atoms": 0.167, "formation_energy_eV_per_atom": -1.534, "structure_is_from": "the Materials Project"}], "energy_above_that_mixture_meV_per_atom": 70}, "notes_on_the_results": {"notes": ["The magnetic order is undecided, since the lowest states are too close to rank with confidence. DFT often gives a metal weak moments that the real one lacks, so this one's may not be real."]}, "run_times": {"relaxation_and_ground_state": ["r²SCAN single point, 2 runs (12 atoms): 24 s (48 k-points, spin-polarised) and 28 s (256 k-points, light settings) on 4 vCPUs (Intel Xeon).", "r²SCAN single point, 14 runs (spin-polarised): from 9 s (12 atoms, 256 k-points, light settings) to 73 s (24 atoms, 128 k-points, light settings) on 16 vCPUs, summing to 9.0 min.", "r²SCAN relaxation (12 atoms, 240 k-points, spin-polarised, 5 steps): 25 s on 16 vCPUs (Intel Xeon).", "r²SCAN single point with band energies (12 atoms, 480 k-points, bands at 219 k-points, spin-polarised): 73 s on 16 vCPUs (Intel Xeon).", "r²SCAN single point with density of states (12 atoms, 108 k-points, 864-point k-mesh for the density of states, spin-polarised): 19 s on 16 vCPUs (Intel Xeon).", "r²SCAN+SOC single point with density of states (12 atoms, 108 k-points, 864-point k-mesh for the density of states): 42 s on 16 vCPUs (AMD EPYC).", "Together these used 3.2 vCPU-hours."]}}